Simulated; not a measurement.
{"material": "amorphous SiO₂/largely crystalline HfO₂ with an oxide layer of Sm", "family": "dipole layers between amorphous silica and largely crystalline hafnia", "design": {"dopant": "Sm", "codopant": null, "share": 50}, "added_cations_1e14_per_cm2": {"Sm": 7.26}, "method": "Learned potentials made this structure. NEP89 quenched the two films, and PET-MAD relaxed them, and then, with every mass set to 25 u, melted the middle of the stack at 5000 K, held it at 3200 K for 4.5 ps, cooled it to 1400 K in 9 ps and then to 100 K, and relaxed it. r²SCAN in our DFT code at 500 eV (PAW, Γ point, dipole correction) then relaxed it for up to 12 steps, towards 0.12 eV/Å. Atoms tagged 0 stayed where the potentials put them, and those tagged 2 moved as one body. The undoped stacks' and crystalline oxides' values were calculated beforehand in our DFT code, with the same PAW files. A threshold shift is the vacuum step of a blank, which is the same stack with a layer of HfO₂, less this stack's. The learned potential is poor for open 4f shells, so it melted Y in place of Sm, and only the DFT relaxation tells the two apart. There Sm is trivalent, with its 4f electrons held in the core, so their levels are left out of the gap.", "check_against_measurements": "This method missed its check: for six elements, differences between mean shifts were 0.32 V off, where 0.25 was allowed and predicting no change gives 0.44. That supports a large change's direction, and not its size. The other quantities are unchecked. No measured shift was compared for Sm.", "limits": "There is no silicon channel, gate metal or fixed charge, and the layer was put at the interface by hand. The potentials have no explicit long-range electrostatics. PET-MAD's energies favour large dipoles more than r²SCAN's do, so it probably exaggerates differences between layers. The slab's free faces can set its gap. The melt's height is fixed by an assumed volume for each oxide, which the added thickness mostly repeats.", "note": "This is one small glass. Its step scatters from glass to glass by 0.6 to 1.2 V, depending on the layer, so only the mean of many is a prediction. A state's shares are as our DFT code divides it among the atoms, and another division would give other shares.", "caution": "Some of these results are doubtful; see the notes after them.", "zero_of_the_shifts": "The blank only adds HfO₂ to HfO₂, which should shift nothing, yet its vacuum step lies 0.26 ± 0.05 V from that of the stack with no layer, for an unknown cause. So the zero of these shifts is unsure by about that much, and those from the blank were mostly more negative than the measured ones.", "threshold_shift_of_all_cells_V": {"mean": -0.612, "standard_error": 0.08, "cells": 127, "mean_from_the_stack_with_no_layer": -0.344}, "r2SCAN": {"vacuum_step_hafnia_less_silica_eV": -1.782, "slab_gap_eV": 4.154, "highest_filled_state_shares": {"Si": 0.03, "O": 0.95, "Hf": 0.0, "Sm": 0.01}, "lowest_empty_state_shares": {"Si": 0.0, "O": 0.42, "Hf": 0.56, "Sm": 0.02}, "threshold_shift_V": 0.409, "largest_force_left_eV_per_angstrom": 0.088, "dopants": {"Sm": {"effective_coordination_number": 5.45, "oxygen_bond_angstrom": 2.34, "share_of_its_oxygens_on_Si": 0.39, "share_of_its_oxygens_on_Hf": 0.61}}, "Si_O_Si_bridges": 42, "oxygens_on_one_Si": 12, "O_O_bonds": 0}, "structure_from_the_learned_potentials": {"cell_angstrom": [10.5, 10.5, 29.0], "elements": "Si Si Si O Si O Si O O O O Si Si Si Si O O Si O Si Si O O Si O Si O O Si O O Si O Si O Si Si O Si Si Si O O O O O O O O Si O O O O Si O O O O O O O O O O O O O O O O O O Hf Hf O O O O O O O O O Hf O O O O O O O O Hf O O O Hf O Hf O O Hf O Hf Hf Hf O O O Hf O O Hf Hf O O Hf O O Hf Hf O O O Hf Hf O O Hf Hf O Hf O O O O Hf Hf O O Hf O O O O Sm O Sm O Sm O Sm O O O Sm O Sm Sm O Sm O O", "tags": "10111100011101110101110110100110100001000111000001010100100100000101011121111211211122212221211122121122112222222211222211212111121121211212122111111111111111111111", "positions_angstrom": [[4.462, 6.034, 10.433], [4.583, 10.281, 5.95], [8.07, 7.078, 11.668], [2.455, 9.998, 11.692], [8.662, 4.932, 15.956], [8.369, 3.787, 9.88], [7.96, 3.932, 8.336], [3.571, 0.845, 5.192], [2.392, 4.998, 7.454], [0.475, 3.93, 13.189], [5.708, 6.656, 9.539], [9.616, 0.044, 13.35], [2.43, 1.911, 5.709], [2.696, 1.055, 11.128], [4.997, 2.836, 10.34], [2.744, 0.775, 9.549], [4.439, 0.126, 7.553], [0.924, 2.378, 13.177], [9.932, 1.533, 7.209], [8.057, 2.332, 10.582], [7.2, 8.928, 13.026], [4.278, 6.703, 11.871], [4.771, 2.489, 8.731], [0.992, 9.156, 11.429], [4.74, 4.406, 10.57], [3.667, 1.329, 8.355], [3.129, 6.338, 9.549], [2.744, 3.464, 5.281], [8.448, 7.494, 6.507], [6.923, 8.267, 11.544], [4.034, 1.942, 11.36], [3.612, 7.319, 6.237], [1.996, 2.2, 14.374], [7.721, 10.218, 5.769], [0.664, 5.128, 5.589], [2.115, 6.365, 8.286], [6.062, 6.389, 7.976], [8.52, 7.807, 13.195], [2.249, 4.91, 5.83], [8.604, 1.15, 8.062], [9.87, 1.815, 5.605], [1.449, 1.892, 11.72], [0.607, 8.757, 9.891], [9.082, 7.23, 10.412], [9.361, 3.34, 5.268], [0.924, 1.578, 5.14], [7.606, 2.42, 7.877], [9.434, 7.773, 7.785], [8.337, 8.736, 5.467], [10.147, 7.569, 9.239], [4.711, 6.505, 7.116], [5.832, 8.934, 13.875], [7.852, 10.403, 7.381], [3.813, 4.371, 15.703], [9.651, 4.77, 6.011], [9.295, 4.494, 7.584], [0.648, 6.347, 8.94], [6.132, 10.405, 5.424], [3.072, 6.178, 5.181], [2.745, 9.103, 15.214], [4.128, 8.732, 5.651], [7.008, 7.414, 7.201], [8.808, 6.131, 5.677], [6.715, 4.896, 7.965], [2.352, 7.602, 7.247], [7.242, 5.215, 15.229], [8.712, 0.802, 5.025], [1.262, 7.928, 12.451], [2.51, 1.845, 7.336], [8.735, 1.106, 9.685], [7.845, 5.567, 12.05], [8.597, 2.403, 12.05], [8.627, 1.688, 23.901], [2.864, 6.328, 19.931], [5.382, 3.554, 19.584], [0.429, 7.948, 16.508], [7.81, 1.888, 18.755], [8.596, 3.439, 21.947], [5.677, 3.616, 17.576], [7.998, 10.335, 13.214], [0.942, 8.674, 23.975], [0.285, 9.29, 20.144], [3.731, 6.57, 18.155], [9.556, 5.311, 20.267], [4.751, 5.177, 22.431], [8.63, 8.681, 23.911], [8.594, 10.428, 21.955], [2.04, 9.573, 17.959], [5.871, 3.43, 22.135], [3.381, 1.681, 23.913], [8.6, 6.939, 21.945], [2.252, 1.2, 19.825], [0.626, 6.933, 22.145], [8.848, 3.362, 19.802], [5.379, 1.686, 20.343], [5.776, 9.956, 18.125], [3.382, 8.672, 23.901], [7.34, 6.93, 23.527], [7.142, 4.574, 19.88], [10.007, 5.185, 22.432], [10.04, 0.288, 17.278], [4.569, 5.253, 20.364], [7.335, 3.434, 23.527], [3.348, 6.91, 21.953], [7.774, 6.612, 19.818], [2.211, 9.85, 20.06], [10.007, 8.68, 22.444], [3.341, 10.434, 21.956], [3.342, 3.421, 21.947], [3.38, 5.168, 23.907], [10.007, 1.682, 22.439], [0.94, 1.683, 23.969], [0.937, 5.183, 23.965], [7.338, 10.432, 23.535], [5.225, 8.114, 18.587], [1.449, 5.553, 16.993], [0.619, 3.432, 22.149], [2.092, 10.428, 23.544], [6.191, 8.678, 23.959], [0.62, 10.43, 22.161], [3.877, 2.802, 16.883], [1.491, 2.842, 19.1], [6.186, 5.181, 23.956], [10.199, 3.575, 18.33], [8.627, 5.189, 23.898], [0.082, 5.756, 18.439], [2.453, 7.502, 16.66], [3.856, 8.515, 20.118], [4.775, 7.911, 16.497], [2.09, 6.924, 23.538], [10.488, 8.993, 18.176], [9.215, 7.533, 18.8], [4.75, 1.682, 22.437], [6.736, 8.4, 20.089], [6.188, 1.687, 23.96], [8.795, 5.465, 17.438], [1.377, 7.326, 18.928], [4.758, 8.676, 22.434], [8.591, 1.633, 16.898], [5.866, 10.431, 22.15], [1.819, 2.479, 17.084], [2.091, 3.428, 23.536], [5.872, 6.927, 22.136], [8.868, 3.295, 15.744], [1.581, 4.827, 19.748], [10.126, 1.537, 13.746], [3.397, 7.995, 13.297], [2.26, 6.624, 14.736], [1.629, 4.467, 15.154], [10.268, 10.078, 11.934], [8.713, 4.072, 13.287], [10.301, 9.719, 14.556], [1.699, 0.417, 15.882], [3.507, 3.267, 18.82], [7.268, 0.673, 16.001], [6.441, 2.24, 10.673], [5.531, 5.624, 16.502], [9.817, 5.529, 14.937], [5.427, 9.997, 15.872], [0.057, 7.576, 14.348], [3.947, 1.009, 16.102], [6.85, 0.145, 19.917], [10.164, 1.969, 20.361], [6.47, 6.593, 18.267]]}, "structure_after_r2SCAN": {"cell_angstrom": [10.5, 10.5, 29.0], "elements": "Si Si Si O Si O Si O O O O Si Si Si Si O O Si O Si Si O O Si O Si O O Si O O Si O Si O Si Si O Si Si Si O O O O O O O O Si O O O O Si O O O O O O O O O O O O O O O O O O Hf Hf O O O O O O O O O Hf O O O O O O O O Hf O O O Hf O Hf O O Hf O Hf Hf Hf O O O Hf O O Hf Hf O O Hf O O Hf Hf O O O Hf Hf O O Hf Hf O Hf O O O O Hf Hf O O Hf O O O O Sm O Sm O Sm O Sm O O O Sm O Sm Sm O Sm O O", "tags": "10111100011101110101110110100110100001000111000001010100100100000101011121111211211122212221211122121122112222222211222211212111121121211212122111111111111111111111", "positions_angstrom": [[4.491, 6.02, 10.414], [4.583, 10.281, 5.95], [8.138, 7.146, 11.672], [2.539, 10.016, 11.693], [9.036, 4.884, 16.054], [8.373, 3.782, 9.881], [7.96, 3.932, 8.336], [3.571, 0.845, 5.192], [2.392, 4.998, 7.454], [0.677, 4.001, 13.174], [5.726, 6.675, 9.534], [9.767, 0.138, 13.392], [2.43, 1.911, 5.709], [2.753, 1.069, 11.124], [5.031, 2.831, 10.325], [2.758, 0.778, 9.553], [4.439, 0.126, 7.553], [1.065, 2.439, 13.182], [9.932, 1.533, 7.209], [8.071, 2.32, 10.575], [7.37, 8.977, 13.076], [4.381, 6.681, 11.858], [4.771, 2.489, 8.731], [1.08, 9.162, 11.439], [4.778, 4.399, 10.558], [3.667, 1.329, 8.355], [3.142, 6.325, 9.549], [2.744, 3.464, 5.281], [8.448, 7.494, 6.507], [7.049, 8.39, 11.574], [4.093, 1.937, 11.364], [3.612, 7.319, 6.237], [2.124, 2.188, 14.377], [7.721, 10.218, 5.769], [0.664, 5.128, 5.589], [2.115, 6.365, 8.286], [6.062, 6.389, 7.976], [8.647, 7.829, 13.209], [2.249, 4.91, 5.83], [8.604, 1.15, 8.062], [9.87, 1.815, 5.605], [1.522, 1.911, 11.718], [0.664, 8.764, 9.904], [9.129, 7.267, 10.409], [9.361, 3.34, 5.268], [0.924, 1.578, 5.14], [7.606, 2.42, 7.877], [9.434, 7.773, 7.785], [8.337, 8.736, 5.467], [10.179, 7.599, 9.229], [4.711, 6.505, 7.116], [6.013, 8.921, 13.936], [7.852, 10.403, 7.381], [4.108, 4.441, 15.848], [9.651, 4.77, 6.011], [9.295, 4.494, 7.584], [0.654, 6.357, 8.942], [6.132, 10.405, 5.424], [3.072, 6.178, 5.181], [3.153, 9.2, 15.379], [4.128, 8.732, 5.651], [7.008, 7.414, 7.201], [8.808, 6.131, 5.677], [6.715, 4.896, 7.965], [2.352, 7.602, 7.247], [7.616, 5.04, 15.267], [8.712, 0.802, 5.025], [1.397, 7.948, 12.459], [2.51, 1.845, 7.336], [8.759, 1.102, 9.679], [7.844, 5.647, 12.041], [8.571, 2.392, 12.052], [8.846, 1.777, 24.118], [3.106, 6.44, 20.129], [5.634, 3.663, 19.789], [0.817, 8.203, 16.608], [8.074, 2.022, 18.918], [8.816, 3.528, 22.164], [5.956, 3.696, 17.782], [8.151, 10.375, 13.338], [1.162, 8.763, 24.192], [0.616, 9.347, 20.354], [3.969, 6.689, 18.355], [9.809, 5.401, 20.462], [4.971, 5.265, 22.648], [8.85, 8.769, 24.128], [8.813, 10.516, 22.172], [2.382, 9.643, 18.212], [6.09, 3.518, 22.352], [3.6, 1.769, 24.13], [8.819, 7.027, 22.162], [2.49, 1.32, 20.037], [0.846, 7.021, 22.362], [9.108, 3.444, 20.02], [5.61, 1.801, 20.554], [6.005, 10.003, 18.307], [3.602, 8.76, 24.118], [7.56, 7.018, 23.744], [7.398, 4.664, 20.101], [10.226, 5.273, 22.649], [10.341, 0.346, 17.525], [4.796, 5.349, 20.569], [7.555, 3.523, 23.744], [3.567, 6.998, 22.17], [8.046, 6.686, 20.007], [2.517, 9.964, 20.25], [10.226, 8.768, 22.661], [3.561, 10.522, 22.173], [3.562, 3.509, 22.164], [3.6, 5.256, 24.124], [10.227, 1.77, 22.656], [1.16, 1.771, 24.186], [1.157, 5.271, 24.182], [7.558, 10.52, 23.752], [5.491, 8.161, 18.781], [1.669, 5.688, 17.114], [0.838, 3.52, 22.366], [2.311, 10.516, 23.762], [6.411, 8.766, 24.176], [0.84, 10.518, 22.378], [4.17, 2.917, 17.068], [1.788, 2.948, 19.249], [6.405, 5.269, 24.173], [10.468, 3.66, 18.547], [8.847, 5.277, 24.115], [0.339, 5.807, 18.604], [2.77, 7.566, 16.765], [4.152, 8.594, 20.355], [5.09, 7.929, 16.668], [2.31, 7.012, 23.755], [10.812, 9.036, 18.394], [9.484, 7.589, 18.93], [4.97, 1.77, 22.654], [7.001, 8.436, 20.285], [6.408, 1.776, 24.177], [9.074, 5.525, 17.505], [1.601, 7.372, 19.099], [4.978, 8.764, 22.651], [8.919, 1.69, 17.113], [6.086, 10.519, 22.368], [2.103, 2.626, 17.219], [2.31, 3.516, 23.753], [6.092, 7.015, 22.353], [9.381, 3.28, 15.942], [1.852, 4.914, 19.913], [10.204, 1.67, 13.679], [3.644, 8.103, 13.306], [2.533, 6.733, 14.839], [1.863, 4.481, 15.248], [10.369, 10.087, 11.978], [8.848, 4.134, 13.271], [10.524, 9.882, 14.605], [1.927, 0.469, 16.021], [3.774, 3.37, 19.006], [7.613, 0.73, 16.203], [6.462, 2.202, 10.63], [5.913, 5.693, 16.578], [10.12, 5.562, 15.033], [5.676, 10.07, 15.99], [0.278, 7.659, 14.447], [4.211, 1.169, 16.224], [7.145, 0.234, 20.123], [10.351, 2.021, 20.592], [6.75, 6.647, 18.465]]}, "notes_on_the_results": {"known_limit": "Where our DFT code holds a lanthanide's 4f shell in the core, it uses pslibrary's PAW files with an added f projector. That projector was set by agreement with VASP, so a repeat in VASP isn't wholly independent. "}, "run_times": ["melt and quench of 2 cells with the learned potential PET-MAD, 64 runs (164 atoms): 2,172 to 5,386 s each on 4 vCPUs (AMD EPYC, Intel Xeon).", "r²SCAN relaxation in our DFT code, 128 runs (164 atoms): 154 to 1,190 s each on 16 vCPUs (AMD EPYC, Intel Xeon).", "HSE06 single point in our DFT code, 4 runs (164 atoms): 457 to 624 s each on 16 vCPUs (AMD EPYC)."]}